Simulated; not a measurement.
{"formula": "Li2ScPuO6", "space_group": "R3", "property": "orbital make-up of the electronic states", "method": {"name": "r²SCAN+U (U = 1 eV on Pu), with Löwdin's projections of the states", "program": "dft", "known_error": "We haven't tested it with a U on an f shell, and without a U another choice of orbitals often changes a share by 10 to 60% of itself, and typically moves a centre by 0.1 eV, or by 0.3 for an early metal's d and 0.7 for a metal's p."}, "notes": ["The DFT code projects the states on free atoms' orbitals, made orthogonal by Löwdin's method, and our own script averages over energy, so counts and shares are approximate.", "A shell's centre is the mean energy of the middle 80% of its filled states, over all its element's atoms, and its marks are the means around their 10% and 90% points. Its count includes its share of the bonds, so a formally empty shell has one too.", "What a shell has below the lowest energy that is counted, as in the 2s bands of N, O and F, is left out, so its count can be short.", "Energies are from the valence-band top, and states are counted down to −12 eV. A shell may have gaps between its marks, so its centre is a mean and needn't be a level. Weight in a distant band can pull a mark far out, and the centre too.", "The U lowers the filled states of the shell that it acts on and raises the empty ones, so these figures depend on its size.", "In reality the 5f states of Pu are much changed by spin–orbit coupling and by correlation, which are left out, so their figures are only a rough guide.", "The shares of the highest filled and the lowest empty state are means over any states that are degenerate with them. Those within 0.3 eV can differ, since a flatter band nearby can outweigh that state.", "The rest of the states lies in shells that aren't named, such as most elements' outer s, or in no orbital, as between the atoms. Most metals' empty p shells aren't projected on, so their neighbours' counts and shares take in part of that weight.", "The d shells of Sc and Pu are wide enough to take in part of the neighbours' states, so their weight in the filled states can be too high.", "The remaining notes are on the crystal's structure and ground state.", "With spin–orbit coupling a gap in r²SCAN+U is usually too narrow, so it needn't be nearer the real one than the gap without.", "r²SCAN+U can choose the wrong magnetic order, or give one to a crystal that really has none."], "caution": "The crystal's structure or ground state is in some doubt; see the notes after the results.", "structure": {"cell": {"a": 5.24, "c": 14.163}, "sites": [["Li", "3a", 0, 0, 0], ["Li", "3a", 0, 0, 0.4874], ["Sc", "3a", 0, 0, 0.21], ["Pu", "3a", 0, 0, 0.7059], ["O", "9b", 0.0333, 0.3362, 0.7823], ["O", "9b", 0.0379, 0.6828, 0.2873]], "relaxed_in": "r²SCAN+U (U = 1 eV on Pu)", "starting_structure": "a calculated one from the Alexandria database"}, "values": {"filled_shells": {"Sc 3d": {"electrons_per_atom": 1.1, "centre_eV": -2.55, "lower_mark_eV": -3.8, "upper_mark_eV": -0.8}, "Pu 6d": {"electrons_per_atom": 1.7, "centre_eV": -3.37, "lower_mark_eV": -4.0, "upper_mark_eV": -2.1}, "Pu 5f": {"electrons_per_atom": 4.7, "centre_eV": -1.89, "lower_mark_eV": -3.1, "upper_mark_eV": -0.8}, "O 2p": {"electrons_per_atom": 4.7, "centre_eV": -2.01, "lower_mark_eV": -3.7, "upper_mark_eV": -0.4}}, "shares_within_0.3_eV_of_the_valence_band_top_percent": {"O 2p": 87, "Pu 5f": 6, "Sc 3d": 1, "the rest": 6}, "shares_within_0.3_eV_of_the_conduction_band_bottom_percent": {"Pu 5f": 77, "O 2p": 18, "Sc 3d": 2, "the rest": 3}, "shares_of_the_highest_filled_state_percent": {"O 2p": 88, "Pu 5f": 5, "Sc 3d": 1, "the rest": 6}, "shares_of_the_lowest_empty_state_percent": {"Pu 5f": 80, "O 2p": 13, "Sc 3d": 5, "the rest": 2}}, "ground_state": {"method": "r²SCAN+U", "program": "dft", "energy_above_hull_meV_per_atom": 68, "magnetic_order": "antiferromagnetic", "kind_of_order_is_decided_in_this_method": false}, "notes_on_the_results": {"notes": ["The remaining notes are on the crystal's structure and ground state.", "The ground state's moments on plutonium are the spins alone, without the orbital moments that spin–orbit coupling brings. The real moments on plutonium, and their order, may be quite different, or they may vanish.", "The magnetic order is undecided, since the lowest states are too close to rank with confidence.", "The gap depends on the order: in r²SCAN+U and on the same k-points, another state, with a net moment of 1.0 μB per formula unit, has a gap that is 0.07 eV narrower.", "The electrons with a U may settle in several states, and this is the lowest that a search found in this cell."]}, "run_times": {"this_property": ["r²SCAN+U single point with density of states (20 atoms, 6×6×6 k-mesh, 13×13×13 k-mesh for the density of states, spin-polarised): 4.8 min on 16 vCPUs (Intel Xeon)."]}}